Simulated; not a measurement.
{"formula": "Mn3Si4", "space_group": "I4/mmm", "property": "magnetic moments under pressure", "method": {"name": "r²SCAN, from cells of slightly less and more volume with the shape and atoms relaxed, at 0 K", "program": "dft", "known_error": "In our tests of r²SCAN on three strongly magnetic metals, the net moment's fall with pressure was within 12% of the measured one in two of them, but three times too small in YFe₂, and in 29 crystals whose d ln m/d ln V was 1 or more, another meta-GGA found no magnetic order in half, and typically differed by a factor of two in the rest."}, "notes": ["The remaining notes are on the crystal's structure and ground state.", "r²SCAN can give a metal moments that are too large, or that the real one lacks, and can choose the wrong order."], "caution": "The crystal's structure or ground state is in some doubt; see the notes after the results.", "values": {"log_moment_slope_with_log_volume": 2.72, "hydrostatic_bulk_modulus_GPa": 232}, "structure": {"cell": {"a": 2.875, "c": 18.38}, "sites": [["Mn", "2a", 0, 0, 0], ["Mn", "4e", 0, 0, 0.1504], ["Si", "4e", 0, 0, 0.2894], ["Si", "4e", 0, 0, 0.4277]], "relaxed_in": "r²SCAN", "starting_structure": "a calculated one from the Alexandria database"}, "ground_state": {"method": "r²SCAN", "program": "dft", "energy_above_hull_meV_per_atom": 101, "magnetic_order": "ferromagnetic", "kind_of_order_is_decided_in_this_method": false}, "notes_on_the_results": {"notes": ["With 2% less and more volume (steps of 0.02 in ln V), and the shape and atoms relaxed, in the same magnetic order, the pressure changes by +4.87 and −4.39 GPa, which is a bulk modulus of 232 GPa. Each 1% of volume changes a by 0.34% and c by 0.31%.", "The integral of the spin density's size, which is 0.16 μB per atom, changes by −4.77% when squeezed and by +6.11% when stretched, so d ln m/d ln V is 2.72. The net moment changes by −0.013 and +0.018 μB per formula unit.", "The remaining notes are on the crystal's structure and ground state.", "The magnetic order is undecided, since the lowest states are too close to rank with confidence."]}, "run_times": {"this_property": ["r²SCAN relaxation in a fixed cell, 5 runs (7 atoms, 1,152 k-points, spin-polarised): from 11 s to 14 s (both of those: 3 steps) on 16 vCPUs (AMD EPYC), summing to 60 s."]}}